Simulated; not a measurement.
{"formula": "KF", "space_group": "Fm-3m", "property": "the elastic constants, and the bulk, shear and Young's moduli, in a hybrid", "method": {"name": "small strains in a hybrid, starting from the crystal as relaxed in r²SCANh", "program": "dft", "run_in": "r²SCANh", "as_run": ["The DFT code strained the relaxed crystal in r²SCANh. Its stresses are corrected for a coarse k-mesh by runs of r²SCAN."], "in_general": "The crystal is strained slightly along each independent direction, in the hybrid that relaxed it and its own magnetic order. Each cell's atoms are relaxed on a coarse k-mesh, and r²SCAN's change of stress on a fine one corrects for that, except in a magnetic or correlated insulator, or where a strain nearly closes r²SCAN's gap. The moduli are Hill's means at 0 K. The DFT code relaxes the crystal and each strained cell's atoms, and gives the stresses. Our own scripts combine them and fit the constants."}, "notes": ["The DFT code strained the relaxed crystal in r²SCANh. Its stresses are corrected for a coarse k-mesh by runs of r²SCAN."], "values": {"bulk_modulus_in_GPa": 36, "shear_modulus_in_GPa": 18, "Young's_modulus_in_GPa": 47}, "structure": {"cell": {"a": 5.31}, "sites": [["K", "4a", 0, 0, 0], ["F", "4b", 0.5, 0.5, 0.5]], "relaxed_in": "r²SCANh", "starting_structure": "a measured one from the Crystallography Open Database"}, "notes_on_the_results": {"notes": ["Elastic constants in GPa (atoms relaxed under strains of about 1%): C₁₁ = 78.3, C₁₂ = 14.6, C₄₄ = 12.5.", "A polycrystal, by Hill's mean: bulk modulus 35.9 GPa, shear modulus 18.4 GPa, Young's modulus 47.1 GPa, Poisson's ratio 0.28.", "Held at the hybrid's lattice and not its own, and with its atoms relaxed, r²SCAN gives a bulk modulus of 36.2 GPa and a shear modulus of 18.3 GPa."]}, "run_times": {"this_calculation": ["r²SCAN relaxation in a fixed cell for the elastic constants, 3 runs (2 atoms, 8×8×8 k-mesh, 1 step): 1 to 4 s each on 4 vCPUs (AMD EPYC), summing to 7 s.", "r²SCANh relaxation in a fixed cell for the elastic constants, 2 runs (2 atoms, 4×4×4 k-mesh, 1 step): 4 to 14 s each on 16 vCPUs (AMD EPYC).", "r²SCAN single point for the elastic constants, 4 runs (2 atoms): from 1 s (4×4×4 k-mesh) to 2 s (8×8×8 k-mesh) on 4 vCPUs, summing to 7 s.", "Together these used 5.7 vCPU-minutes."]}}